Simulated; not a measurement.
{"formula": "Tl2AgNpS4", "space_group": "P2/m", "property": "altermagnetism and spin splitting", "method": {"name": "r²SCAN", "program": "dft", "known_error": "Its classing of a given order agreed with a second analysis for all 137 antiferromagnets in our tests, so it is as sure as the calculated order and structure."}, "notes": ["These values belong to the calculated collinear order, which may well not be the real one, and another order would have others.", "The values leave out spin–orbit coupling.", "The remaining notes are on the crystal's structure and ground state.", "A partly filled 5f shell has several states in r²SCAN, and a calculation can end in one that is up to 0.1 eV per atom above the lowest, with another gap and another ranking of the magnetic orders.", "The moments on neptunium are the spins alone, without the orbital moment, which opposes the spin and is usually as large or larger. The real moments on neptunium, and their order, may be quite different, or they may vanish.", "r²SCAN puts the filled 5f levels of neptunium too high and the empty ones too low, so the real gap may be much wider than r²SCAN's. The ground state leaves out spin–orbit coupling, which may narrow or close its gap.", "r²SCAN can choose the wrong magnetic order, or give one to a crystal that really has none."], "structure": {"cell": {"a": 6.513, "b": 4.077, "c": 7.722, "beta": 106.38}, "sites": [["Tl", "1a", 0, 0, 0], ["Tl", "1e", 0.5, 0.5, 0], ["Ag", "1f", 0, 0.5, 0.5], ["Np", "1g", 0.5, 0, 0.5], ["S", "2m", 0.2581, 0, 0.708], ["S", "2n", 0.2717, 0.5, 0.3003]], "relaxed_in": "r²SCAN", "starting_structure": "a calculated one from the Alexandria database"}, "values": {"is_altermagnet": false, "largest_spin_moment_within_a_sphere_μB": 2.62}, "ground_state": {"method": "r²SCAN", "program": "dft", "energy_above_hull_meV_per_atom": 84, "magnetic_order": "antiferromagnetic"}, "notes_on_the_results": {"notes": ["In the calculated order, spins are parallel out to 7.68 Å, and opposed in all of the Np–Np pairs at 7.72 Å and in none at 8.15 Å. The real crystal's pattern can be another.", "It isn't an altermagnet, since a translation takes one spin's atoms to the other's, which makes the two spins' bands the same at every k-point. None of the orders that were searched is one.", "The remaining notes are on the crystal's structure and ground state.", "The electrons can settle in several states here, whose bands differ. The runs for the bands were checked against the state that gives the energy, by their energy and their gap on its k-mesh. None of the fresh runs for the bands found that state again. So the last ones each first repeated the run that gives the energy, in the DFT code, and began from its saved density, by checkpoint.read. Their times include that repeat, but their listed inputs have neither it nor that setting.", "A further start on the same structure and k-points, with the DFT code's light search for a lower state, ended at the same energy. That search tries few states, and is no full test of this one's stability, so there may be a lower one, with other bands."]}}